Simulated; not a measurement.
{"formula": "C18H17BrO4", "space_group": "P-1", "property": "effective masses", "method": {"name": "r²SCAN+rVV10 without spin–orbit coupling or phonons, as the bare bands' conductivity masses, averaged over each edge's carriers at 300 K", "program": "The DFT code and BoltzTraP2 26.3.1"}, "notes": ["A carrier's mass is the harmonic mean over directions.", "The distance to the next band is the least at one k-point, among the states within 0.1 eV of the edge.", "A density-of-states mass gives the effective density of states at 300 K, and can lie under the conductivity mass where a band isn't parabolic.", "Values are capped at 50 mₑ. A heavier mass is only rough, and the interpolation's noise can make it far too light.", "Coordinates of k are in the reciprocal axes of the conventional cell.", "The remaining notes are on the crystal's structure and ground state.", "In a crystal of molecules, the gap in r²SCAN+rVV10 was typically 35 to 45% narrower than by G₀W₀ in our tests."], "values": {"electron_mass_mₑ": 3.8, "electron_masses_by_direction_mₑ": {"at 4° from a": 1.5, "at 13° from b": 8.8, "at 2° from the normal to the ab plane": "over 50"}, "electron_density_of_states_mass_mₑ": 4.4, "effective_density_of_conduction_states_at_300_K_per_cm3": 2.3e+20, "conduction_bottom_at": "zone-boundary point k = (0.5, 0, 0)", "distance_to_the_next_conduction_band_eV": 0.02, "hole_mass_mₑ": 13, "hole_masses_by_direction_mₑ": {"at 16° from a": 6.2, "at 21° from [111]": 22, "at 4° from [01−1]": 48}, "hole_density_of_states_mass_mₑ": 9.8, "effective_density_of_valence_states_at_300_K_per_cm3": 7.7e+20, "valence_top_at": "near k = (0.13, −0.17, 0.33)", "distance_to_the_next_valence_band_eV": 0.0}, "structure": {"cell": {"a": 6.269, "b": 9.141, "c": 14.016, "alpha": 104.48, "beta": 94.92, "gamma": 99.01}, "sites": [["C", "2i", 0.0054, 0.08, 0.2515], ["C", "2i", 0.0839, 0.5275, 0.3197], ["C", "2i", 0.0939, 0.943, 0.2543], ["C", "2i", 0.1503, 0.6055, 0.9328], ["C", "2i", 0.1582, 0.8771, 0.6804], ["C", "2i", 0.163, 0.9185, 0.5911], ["C", "2i", 0.2638, 0.911, 0.2035], ["C", "2i", 0.2572, 0.1033, 0.9794], ["C", "2i", 0.3046, 0.8674, 0.5246], ["C", "2i", 0.3043, 0.7868, 0.7041], ["C", "2i", 0.3118, 0.6505, 0.2239], ["C", "2i", 0.3514, 0.3473, 0.8956], ["C", "2i", 0.372, 0.7822, 0.1884], ["C", "2i", 0.4101, 0.5231, 0.1983], ["C", "2i", 0.4207, 0.4739, 0.8601], ["C", "2i", 0.4463, 0.7771, 0.5504], ["C", "2i", 0.4498, 0.7374, 0.6398], ["C", "2i", 0.4562, 0.2221, 0.8721], ["H", "2i", 0.0183, 0.8679, 0.295], ["H", "2i", 0.0568, 0.4479, 0.6431], ["H", "2i", 0.0385, 0.4205, 0.2607], ["H", "2i", 0.0208, 0.5075, 0.897], ["H", "2i", 0.0508, 0.9884, 0.5718], ["H", "2i", 0.094, 0.7113, 0.9299], ["H", "2i", 0.0946, 0.1086, 0.9471], ["H", "2i", 0.2139, 0.5174, 0.3736], ["H", "2i", 0.1978, 0.6054, 1.0096], ["H", "2i", 0.222, 0.3469, 0.9415], ["H", "2i", 0.2527, -0.0038, 1.0002], ["H", "2i", 0.3044, 0.8965, 0.4543], ["H", "2i", 0.3045, 0.7566, 0.774], ["H", "2i", 0.3266, 0.9974, 0.167], ["H", "2i", 0.3162, 0.2001, 0.0447], ["H", "2i", 0.3586, 0.4202, 0.2213], ["H", "2i", 0.4341, 0.3302, 0.3416], ["O", "2i", 0.0588, 0.161, 0.1953], ["O", "2i", 0.1501, 0.6561, 0.2813], ["O", "2i", 0.3331, 0.6022, 0.879], ["O", "2i", 0.4056, 0.0984, 0.9071], ["Br", "2i", 0.3574, 0.2951, 0.5385]], "relaxed_in": "r²SCAN+rVV10", "starting_structure": "a measured one from the Crystallography Open Database"}, "ground_state": {"method": "r²SCAN+rVV10", "program": "dft", "energy_above_hull_meV_per_atom": 244, "magnetic_order": "none"}, "notes_on_the_results": {"notes": ["Electrons, whose edge lies at the zone-boundary point k = (0.5, 0, 0): 1.51 mₑ at 4° from a, 8.83 at 13° from b and 98 at 2° from the normal to the ab plane, with a harmonic mean of 3.83. Their density-of-states mass, with all bands and valleys, is 4.42 mₑ. At the edge's own wavevector, the next band lies 0.05 eV higher. Among the states within 0.1 eV of the edge, that vertical distance falls to about 0.02 eV."], "on_the_method": {"known_error": "We have no test on crystals of molecules or on bands as narrow as its electrons' and holes', whose masses depend strongly on the functional, and whose real carriers often hop as small polarons."}}, "run_times": {"this_property": ["r²SCAN+rVV10 single point with band energies, 6 runs (80 atoms, 18 k-points): from 13 s (bands at 1 k-point) to 2.8 min (bands at 320 k-points) on 16 vCPUs, summing to 9.2 min.", "BoltzTraP2, band interpolation and Boltzmann transport (80 atoms, 6 bands, 393 irreducible k-points): 4 s on 4 vCPUs (AMD EPYC).", "Together these used 2.5 vCPU-hours."]}}